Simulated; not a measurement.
{"formula": "C24H12B2N4S4", "space_group": "P-1", "property": "electric field gradients and quadrupole couplings", "method": {"name": "r²SCAN+rVV10", "program": "dft", "known_error": "In our tests on 74 crystals, 83 quadrupole couplings of various elements lay typically 10% from the measured ones, and within 25% four times in five, though small ones can be far off."}, "notes": ["The gradients are for atoms at rest. Vzz is the tensor's principal value of largest size. A coupling is the size of eQVzz/h, for the isotope's tabulated quadrupole moment Q (Stone, IAEA, INDC(NDS)-0833, 2021). A site's number counts its element's sites in the structure's order.", "Our tests had no ²H, and no ¹⁴N in a molecule. Where water or a CH₃, NH₃ or NH₄ group turns, a measured coupling is an average, and can be far smaller."], "caution": "Some of these results are doubtful; see the notes after them.", "values": {"sites": {"C1": {"Vzz_1e21_V_per_m2": 2.54, "asymmetry": 0.31}, "C2": {"Vzz_1e21_V_per_m2": 3.01, "asymmetry": 0.02}, "C3": {"Vzz_1e21_V_per_m2": 2.91, "asymmetry": 0.07}, "C4": {"Vzz_1e21_V_per_m2": -3.18, "asymmetry": 0.07}, "C5": {"Vzz_1e21_V_per_m2": -2.3, "asymmetry": 0.02}, "C6": {"Vzz_1e21_V_per_m2": 2.68, "asymmetry": 0.33}, "C7": {"Vzz_1e21_V_per_m2": -2.33, "asymmetry": 0.02}, "C8": {"Vzz_1e21_V_per_m2": 1.2, "asymmetry": 0.55}, "C9": {"Vzz_1e21_V_per_m2": 3.11, "asymmetry": 0.47}, "C10": {"Vzz_1e21_V_per_m2": -3.18, "asymmetry": 0.06}, "C11": {"Vzz_1e21_V_per_m2": 3.71, "asymmetry": 0.22}, "C12": {"Vzz_1e21_V_per_m2": 3.35, "asymmetry": 0.47}, "H1": {"Vzz_1e21_V_per_m2": 2.89, "asymmetry": 0.06, "isotope": "2H", "quadrupole_coupling_size_MHz": 0.2, "highest_NQR_line_MHz": 0.153}, "H2": {"Vzz_1e21_V_per_m2": 2.9, "asymmetry": 0.06, "isotope": "2H", "quadrupole_coupling_size_MHz": 0.2, "highest_NQR_line_MHz": 0.153}, "H3": {"Vzz_1e21_V_per_m2": 2.83, "asymmetry": 0.06, "isotope": "2H", "quadrupole_coupling_size_MHz": 0.196, "highest_NQR_line_MHz": 0.15}, "H4": {"Vzz_1e21_V_per_m2": 2.83, "asymmetry": 0.07, "isotope": "2H", "quadrupole_coupling_size_MHz": 0.195, "highest_NQR_line_MHz": 0.15}, "H5": {"Vzz_1e21_V_per_m2": 2.8, "asymmetry": 0.07, "isotope": "2H", "quadrupole_coupling_size_MHz": 0.193, "highest_NQR_line_MHz": 0.148}, "H6": {"Vzz_1e21_V_per_m2": 2.79, "asymmetry": 0.06, "isotope": "2H", "quadrupole_coupling_size_MHz": 0.193, "highest_NQR_line_MHz": 0.147}, "B": {"Vzz_1e21_V_per_m2": 2.69, "asymmetry": 0.83, "Vzz_axis": "at 90° to its shortest bond (to B)", "isotope": "11B", "quadrupole_coupling_size_MHz": 2.64, "highest_NQR_line_MHz": 1.46}, "N1": {"Vzz_1e21_V_per_m2": -8.23, "asymmetry": 0.16, "isotope": "14N", "quadrupole_coupling_size_MHz": 4.07, "highest_NQR_line_MHz": 3.21}, "N2": {"Vzz_1e21_V_per_m2": -8.32, "asymmetry": 0.13, "isotope": "14N", "quadrupole_coupling_size_MHz": 4.11, "highest_NQR_line_MHz": 3.22}, "S1": {"Vzz_1e21_V_per_m2": 15.5, "asymmetry": 0.08, "isotope": "33S", "quadrupole_coupling_size_MHz": 26.1, "highest_NQR_line_MHz": 13.0}, "S2": {"Vzz_1e21_V_per_m2": 15.5, "asymmetry": 0.13, "isotope": "33S", "quadrupole_coupling_size_MHz": 26.0, "highest_NQR_line_MHz": 13.1}}}, "structure": {"cell": {"a": 7.754, "b": 7.713, "c": 9.538, "alpha": 74.34, "beta": 87.52, "gamma": 84.18}, "sites": [["C", "2i", 0.028, 0.1257, 0.1548], ["C", "2i", 0.0671, 0.9402, 0.2021], ["C", "2i", 0.0634, 0.1759, 0.7837], ["C", "2i", 0.1025, 0.3288, 0.4215], ["C", "2i", 0.1425, 0.8042, 0.8799], ["C", "2i", 0.2336, 0.1081, 0.8169], ["C", "2i", 0.2731, 0.9212, 0.8665], ["C", "2i", 0.2854, 0.3231, 0.4156], ["C", "2i", 0.3189, 0.9924, 0.511], ["C", "2i", 0.3567, 0.4905, 0.3617], ["C", "2i", 0.3917, 0.1621, 0.4578], ["C", "2i", 0.4232, 0.8365, 0.5516], ["H", "2i", 0.0323, 0.321, 0.7472], ["H", "2i", 0.1289, 0.2164, 0.1425], ["H", "2i", 0.1999, 0.8853, 0.227], ["H", "2i", 0.1794, 0.9895, 0.5196], ["H", "2i", 0.3353, 0.1979, 0.8051], ["H", "2i", 0.3661, 0.7096, 0.5921], ["B", "2i", 0.4297, 0.5895, 0.9673], ["N", "2i", 0.0475, 0.6644, 0.5749], ["N", "2i", 0.419, 0.6253, 0.3167], ["S", "2i", 0.2054, 0.5727, 0.9424], ["S", "2i", 0.4819, 0.8202, 0.9149]], "relaxed_in": "r²SCAN+rVV10", "starting_structure": "a measured one from the Crystallography Open Database"}, "ground_state": {"method": "r²SCAN+rVV10", "program": "dft", "energy_above_hull_meV_per_atom": 362, "magnetic_order": "none"}, "notes_on_the_results": {"notes": ["By Löwdin's projections, B's p orbital along the axis of Vzz holds 0.62 electrons, and the two across it 0.87 each on average. These counts move charge from anions to cations, so they compare only between sites with like neighbours, and to about 0.03 electron. In our tests such counts followed large changes of a gradient, but not always those of about 10%.", "Where the asymmetry is near 1, Vzz's sign and axis say little.", "The remaining notes are on the crystal's structure and ground state.", "Its volume ends 5% smaller than in the measured structure from which it began. The calculation leaves out thermal and zero-point expansion.", "In our tests on crystals of molecules, so narrow a gap in r²SCAN+rVV10 was typically 25 to 40% narrower than HSE06's, which may itself be too narrow."]}, "run_times": {"this_property": ["r²SCAN+rVV10 single point with electric field gradients (46 atoms, 72 k-points): 40 s on 16 vCPUs (Intel Xeon).", "r²SCAN+rVV10 single point (46 atoms, 72 k-points): 25 s on 16 vCPUs (Intel Xeon).", "Together these used 17 vCPU-minutes."]}}